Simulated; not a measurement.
{"formula": "SrBe(OH)4", "space_group": "I4_1/acd", "property": "lattice thermal conductivity", "of": {"temperature_K": 600}, "method": {"name": "the phonons' Boltzmann equation by relaxation times, with three-phonon and isotope scattering, and wave-like tunnelling between branches, on forces from r²SCAN", "program": "The DFT code and phono3py 4.13, with our own scripts for the force constants", "known_error": "In our tests near 300 K, some in PBEsol, crystals that were too anharmonic for this method or had imaginary modes came out at 0.3 to 4 times the measured value."}, "notes": ["Hydrogen's zero-point motion is large, and its effect on the force constants is left out. An element's sites are numbered in the order in which the structure lists them.", "Wavevectors q are in the reciprocal axes of the conventional cell.", "The remaining notes are on the crystal's structure and ground state.", "The gap in r²SCAN is typically 20 to 30% too narrow, by our tests."], "caution": "Some of these results are doubtful; see the notes after them.", "values": {"conductivity_W_per_m_K": null}, "structure": {"origin_choice": 2, "cell": {"a": 9.492, "c": 17.11}, "sites": [["Sr", "8a", 0, 0.25, 0.375], ["Sr", "8b", 0, 0.25, 0.125], ["Be", "16e", 0.0353, 0, 0.25], ["O", "32g", 0.0636, 0.0031, 0.8285], ["O", "32g", 0.1053, 0.1227, 0.0053], ["H", "32g", 0.1005, 0.0294, 0.984], ["H", "32g", 0.1633, 0.0111, 0.8196]], "relaxed_in": "r²SCAN", "starting_structure": "a measured one from the Crystallography Open Database"}, "ground_state": {"method": "r²SCAN", "program": "dft", "energy_above_hull_meV_per_atom": 0, "magnetic_order": "none"}, "notes_on_the_results": {"notes": ["The conductivity isn't settled, since the fitted force constants give imaginary phonons, among them one of 22i cm⁻¹ at q = (1/2, 0, 0) (in the Brillouin zone of I4_1/acd), moving the atoms mostly perpendicular to c, with 54% of its kinetic energy on Sr (45% on Sr1), 30% on O (23% on O1) and 13% on H, so the crystal may be unstable at 0 K in this method, though the error from the fit or the k-points can be as large in a soft mode.", "With the imaginary modes simply left out, phono3py gives 10 W/(m K) at 600 K, as a mean over directions, with principal values from 2.7 to 14. That is by relaxation times and tunnelling, and without four-phonon scattering. It may be far off, and counts as no value. In our test in DFT, five real crystals with modes of up to 110i cm⁻¹ came out at 0.3 to 1.9 times their measured conductivities.", "Its harmonic spectrum, by frozen waves, leaves it unsettled whether any mode is imaginary. The lowest came out at 22i cm⁻¹ at q = (1/3, 0, 1/3)."]}, "run_times": {"this_property": ["Drawing of randomly displaced supercells: 6 s on 4 vCPUs (AMD EPYC).", "r²SCAN single point, 22 runs: from 15 s (240 atoms, 2 k-points) to 53 s (400 atoms, 2 k-points) on 16 vCPUs (AMD EPYC), summing to 12 min.", "r²SCAN DFPT permittivity and Born charges with their ground state (80 atoms, 16 k-points, further k-points of its own for the field's response): 36 s on 16 vCPUs (AMD EPYC).", "phono3py, harmonic phonons, after a fit of force constants to given forces (80 atoms, 150 q-points): 4.4 min on 16 vCPUs (AMD EPYC).", "phono3py, phonon Boltzmann transport by relaxation times with three-phonon scattering, after a fit of force constants to given forces (80 atoms, 150 q-points): 29 min on 16 vCPUs (AMD EPYC).", "Together these used 12 vCPU-hours."]}}